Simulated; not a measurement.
{"formula": "YCu2Sb2O4S2", "space_group": "I4/mmm", "property": "Mössbauer parameters", "of": {"nucleus": "121Sb"}, "method": {"name": "r²SCAN+rVV10", "program": "dft", "known_error": "In our tests its isomer shifts missed 16 measured ones by 0.5 mm/s on average, and its quadrupole couplings missed 83 measured ones of various elements, three of them Sb's, by 10% in the median."}, "notes": ["The parameters are for atoms at rest. Velocities are for the γ ray of 37.13 keV. The coupling is eQVzz, for the ground level's tabulated quadrupole moment Q of −543 mb (Stone, IAEA, INDC(NDS)-0833, 2021).", "The isomer shift is against InSb, from the density at the nucleus by a straight line that is fitted to the measured shifts of 16 sites. In our tests that line put InSb itself at +0.47 mm/s, and not at zero. How well it ranks similar crystals hasn't been tested.", "Spin–orbit coupling is left out, which can move the gradients at and beside Sb. In our tests it moved some heavy elements' by next to nothing, and Bi's in Bi₂Se₃ by over half."], "values": {"sites": {"Sb": {"isomer_shift_mm_per_s": -5.89, "quadrupole_coupling_mm_per_s": 8.01, "Vzz_1e21_V_per_m2": -18.3, "asymmetry": 0, "Vzz_axis": "along c"}}}, "structure": {"cell": {"a": 3.743, "c": 23.435}, "sites": [["Y", "2a", 0, 0, 0], ["Cu", "4d", 0, 0.5, 0.25], ["Sb", "4e", 0, 0, 0.3952], ["O", "8g", 0, 0.5, 0.0599], ["S", "4e", 0, 0, 0.1909]], "relaxed_in": "r²SCAN+rVV10", "starting_structure": "a calculated one from the Alexandria database"}, "ground_state": {"method": "r²SCAN+rVV10", "program": "dft", "energy_above_hull_meV_per_atom": 31, "magnetic_order": "none"}, "notes_on_the_results": {"notes": ["By Löwdin's projections, Sb's valence shell holds 1.76 s and 1.87 p electrons, of which the p orbital along the axis of Vzz holds 0.76 electrons, and the two across it 0.55 each on average. These counts move charge from anions to cations, so they compare only between sites with like neighbours, and to about 0.03 electron. In our tests such counts followed large changes of a gradient, but not always those of about 10%. In a few test crystals an s electron was worth about −19 mm/s of shift, and a p electron +1.", "The remaining notes are on the crystal's structure and ground state.", "The ground state's Fermi level lies about 0.3 eV below a gap of about 0.3 eV, with 1 hole between them for every 11 atoms."]}, "run_times": {"this_property": ["r²SCAN+rVV10 single point with electric field gradients, 2 runs (11 atoms): 12 s (1,152 k-points) and 17 s (675 k-points) on 16 vCPUs (Intel Xeon).", "r²SCAN+rVV10 single point (11 atoms, 675 k-points): 19 s on 16 vCPUs (Intel Xeon).", "Together these used 13 vCPU-minutes."]}}